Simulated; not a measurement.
{"formula": "NbOF3", "space_group": "Cmcm", "property": "point defect", "of": {"defect": "interstitial O"}, "method": {"name": "r²SCAN+rVV10 supercell at one k-point, searched from several starting structures in PBEsol, corrected for its size, and set against HSE06's band edges", "program": "VASP 6.6.1, with our DFT code for the band edges and the permittivity, and pydefect 0.10.1 for the correction"}, "notes": ["Charges from +2 to −2 were calculated, in a supercell of 80 atoms whose images lie 11.1 Å apart. There, at one mean-value k-point, away from Γ, VASP relaxed 22 defect structures with PBEsol, and then, with r²SCAN+rVV10, the best at each charge that the defect held. A relaxation stops, often at its first step in the second functional, once it is predicted to gain under 4 meV more in the first or 8 meV in the second, and that gain is counted. One that runs out of steps may have up to 50 meV left. The size correction (after Kumagai and Oba) uses a static permittivity of 5 to 161 by axis.", "F₂ and O₂ are taken as no richer than at 1000 K and 1 bar, and all else is at 0 K.", "The remaining notes are on the crystal's structure and ground state.", "In a wide-gap oxide of Ti, V, Nb, Ta, Mo or W, the gap in r²SCAN+rVV10 is typically 0 to 15% below the measured edge of absorption, by our tests."], "caution": "Some of these results are doubtful; see the notes after them.", "structure": {"cell": {"a": 8.184, "b": 5.575, "c": 5.615}, "sites": [["Nb", "4c", 0, 0.2236, 0.25], ["O", "4a", 0, 0, 0], ["F", "4b", 0, 0.5, 0], ["F", "8g", 0.224, 0.2902, 0.25]], "relaxed_in": "r²SCAN+rVV10", "starting_structure": "a calculated one from the Open Quantum Materials Database"}, "values": {"host_band_gap_eV": 4.04, "stable_charges": [2, 1, 0, -2], "transition_levels": [{"charges": "+2/+1", "above_valence_band_eV": 0.79, "below_conduction_band_eV": 3.25}, {"charges": "+1/0", "above_valence_band_eV": 1.89, "below_conduction_band_eV": 2.15}, {"charges": "0/-2", "above_valence_band_eV": 2.95, "below_conduction_band_eV": 1.09}], "formation_energy_with_fermi_level_at_valence_band_top_eV": {"+2": 0.1, "+1": 0.89, "0": 2.78, "-1": 5.89, "-2": 8.68}, "formation_energy_with_fermi_level_in_mid_gap_eV": 2.78, "growth_for_these_energies": {"favours_the_defect": "most", "chemical_potentials_from_elements_at_0_K_eV": {"O": -1.1}, "in_equilibrium_with": ["O₂ gas at 1000 K and 1 bar"]}, "opposite_growth": {"chemical_potentials_from_elements_at_0_K_eV": {"O": -3.89}, "in_equilibrium_with": ["solid NbF₅ from the Materials Project", "solid Nb₂F₅ from the Materials Project"], "adds_to_formation_energy_eV": 2.79}, "unpaired_electrons": {"+2": 0, "+1": 1, "0": 0, "-2": 0}, "capture_of_a_carrier": {"charge_before": 1, "captures": "electron", "zero_phonon_line_eV": 2.15, "relaxation_energy_eV": 1.69, "mean_phonon_energy_meV": 70, "huang_rhys_factor": 24.3, "classical_barrier_to_nonradiative_capture_eV": 0.03, "emission_peak_if_radiative_eV": null, "emission_width_at_300_K_eV": null}}, "ground_state": {"method": "r²SCAN+rVV10", "program": "our DFT code", "energy_above_hull_meV_per_atom": 0, "magnetic_order": "none"}, "notes_on_the_results": {"notes": ["Aligned by the mean electrostatic potential, HSE06's valence-band top lies 0.71 eV below r²SCAN+rVV10's, and its conduction-band bottom 0.36 eV above r²SCAN+rVV10's, whose gap is 2.98 eV with the supercell's settings. Unless it is said below, a deep level stays put while those edges move, so its depth changes by that edge's shift.", "The level (0/−2) takes more than one electron at once (negative U), and there the charge −1 lies 0.16 eV higher.", "At a charge of −2, it has 2 Nb at 1.91 to 1.98 Å and 1 O at 2.28 Å, and one O atom has moved 1.1 Å away from it. At a charge of 0, it has 1 O at 1.48 Å, and one O atom has moved 0.7 Å away from it. At a charge of +1, with one unpaired electron and 90% of the atoms' spin on two O, it has 1 O at 1.35 Å. At a charge of +2, it has 1 O at 1.29 Å.", "From its element at 0 K, whatever else that would form, it costs 1.10 eV less.", "At a charge of +1 the defect can capture an electron from the conduction-band bottom, which frees 2.15 eV. The atoms then move, by 3.3 amu^½ Å in mass-weighted distance, and give 1.69 eV to phonons, so the emission peaks at 0.46 eV. Of that relaxation, 0.55 eV is the correction for the cell's size, mostly for the ions' polarisation beyond it. The motion and its forces are only those within the cell. By the forces that set off that motion, the phonons' mean energy is 70 meV, and so the Huang–Rhys factor is 24. That makes the band 0.81 eV wide at half its height in the cold, and 0.86 eV at 300 K. The two states' parabolas cross 0.03 eV up, which is the classical barrier to capture without light. Any error in HSE06's gap passes into these energies. Stiff modes rule the phonons' mean energy, so the Huang–Rhys factor is a lower bound. By these energies so much of what the capture frees goes to phonons that it would hardly give light, so its peak and width are only for information. In our tests in GaN, this method's emission peaks were 0.15 to 0.9 eV too low.", "Not every starting structure settled in the search for a distortion that traps a hole at a charge of −2, so a lower state at a charge of −1 may have been missed.", "These further numbers aren't settled. At a charge of −1 the search for a trapped hole found one that is bound by 2.77 eV, but its level reached the gap's other edge, where this method can't follow it. The distortion that traps the hole costs 0.79 eV, so that its light would peak at 0.48 eV.", "By this method, the last hole at a charge of +2 is bound hardly more deeply, if at all, than one that traps itself in the perfect crystal, which gains 0.98 eV with its self-interaction avoided. So it may belong or pass to the host, and that charge may not be stable. Each charge's spin was chosen at a k-point that splits degenerate levels, and in PBEsol unless another came close there, so a higher one may be the true one. Only its likeliest places were calculated, so a lower one may have been missed. Only the nearest neighbours are listed, so longer bonds may be left out. In such a compound of Nb, HSE06's gap may be too wide as well as too narrow, and the levels' depths err with it. The edges' error also passes into the formation energies of charged states, and of those with a shallow or localised carrier."], "on_the_method": {"known_error": "This sort of defect wasn't checked systematically, but donors' levels deeper than 0.1 eV were 0.4 eV from measured ones on average, and anion vacancies' 0.6 eV; formation energies were 0.5 eV off for Schottky and Frenkel pairs, nearly all in halides, and a like calculation of neutral oxygen vacancies was 0.8 eV off."}}, "run_times": {"this_property": ["Our DFT code, r²SCAN single point, 2 runs (10 atoms): 5 s (72 k-points) and 8 s (300 k-points) on 4 vCPUs (AMD EPYC).", "Our DFT code, r²SCAN single point with band energies, 2 runs (10 atoms, 72 k-points): 7 s (bands at 4 k-points) and 9 s (bands at 92 k-points) on 4 vCPUs (AMD EPYC).", "Our DFT code, HSE06 single point (10 atoms, 48 k-points): 16 s on 16 vCPUs (AMD EPYC).", "Our DFT code, r²SCAN single point with band energies (10 atoms, 180 k-points, bands at 4 k-points): 6 s on 4 vCPUs (AMD EPYC).", "Our DFT code, r²SCAN DFPT Γ-point phonons, permittivity and Born charges with their ground state (10 atoms, 72 k-points, further k-points of its own for the field's response): 31 s on 16 vCPUs (AMD EPYC).", "pydefect, finite-size charge corrections, 28 runs: 2 to 5 s each on 4 vCPUs, summing to 78 s.", "Its runs, timed or not, include those on the perfect crystal, and any on an element, but not those behind its hull of competing phases."]}}